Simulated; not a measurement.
{"formula": "InTiTaO6", "space_group": "P-31c", "property": "band gap under pressure", "method": {"name": "r²SCAN, from cells of slightly less and more volume with the shape and atoms relaxed, at 0 K", "program": "dft", "known_error": "In our tests of r²SCAN on nine mostly stiff crystals without moments, the gap's dE/d ln V was on average 1.0 eV from the measured one and its dE/dP 7 meV per GPa, though a soft crystal's error per GPa can be many times that."}, "notes": ["The slopes leave out spin–orbit coupling, which can change them.", "The remaining notes are on the crystal's structure and ground state.", "In a wide-gap oxide of Ti, V, Nb, Ta, Mo or W, the gap in r²SCAN is typically 0 to 15% below the measured edge of absorption, by our tests."], "values": {"gap_slope_with_pressure_meV_per_GPa": 15.0, "gap_slope_with_log_volume_eV": -2.67, "least_direct_gap_slope_with_log_volume_eV": -3.25, "hydrostatic_bulk_modulus_GPa": 178}, "structure": {"cell": {"a": 5.138, "c": 9.156}, "sites": [["In", "2b", 0, 0, 0], ["Ti", "2c", "1/3", "2/3", 0.25], ["Ta", "2d", "2/3", "1/3", 0.25], ["O", "12i", 0.0032, 0.3544, 0.135]], "relaxed_in": "r²SCAN", "starting_structure": "a calculated one from the Alexandria database"}, "ground_state": {"method": "r²SCAN", "program": "dft", "energy_above_hull_meV_per_atom": 41, "band_gap_eV": 3.12, "band_gap_with_spin_orbit_eV": 3.12, "magnetic_order": "none"}, "notes_on_the_results": {"notes": ["With 2% less and more volume (steps of 0.02 in ln V), and the shape and atoms relaxed, the pressure changes by +3.73 and −3.38 GPa, which is a bulk modulus of 178 GPa. Each 1% of volume changes a by 0.21% and c by 0.58%.", "The r²SCAN gap changes by +51 meV when squeezed and by −56 meV when stretched, so dE/d ln V is −2.67 eV and dE/dP is 15.0 meV per GPa.", "The least direct gap changes by +63 meV when squeezed and by −67 meV when stretched, so its dE/d ln V is −3.25 eV and its dE/dP is 18.3 meV per GPa."]}, "run_times": {"this_property": ["r²SCAN relaxation in a fixed cell, 5 runs (18 atoms, 256 k-points): from 7 s (1 step) to 11 s (4 steps) on 16 vCPUs (AMD EPYC), summing to 48 s.", "r²SCAN single point with band energies, 3 runs (18 atoms, 48 k-points, bands at 29 k-points): 8 to 10 s each on 4 vCPUs (AMD EPYC), summing to 27 s.", "Together these used 15 vCPU-minutes."]}}